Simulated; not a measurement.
{"material": "amorphous SiO₂/largely crystalline HfO₂ with an oxide layer of 50% Ho and 50% W", "family": "dipole layers between amorphous silica and largely crystalline hafnia", "design": {"dopant": "W", "codopant": "Ho", "share": 50}, "added_cations_1e14_per_cm2": {"Ho": 3.63, "W": 3.63}, "method": "Learned potentials made this structure. NEP89 quenched the two films, and PET-MAD relaxed them, and then, with every mass set to 25 u, melted the middle of the stack at 5000 K, held it at 3200 K for 4.5 ps, cooled it to 1400 K in 9 ps and then to 100 K, and relaxed it. r²SCAN in our DFT code at 500 eV (PAW, Γ point, dipole correction) then relaxed it for up to 12 steps, towards 0.12 eV/Å. Atoms tagged 0 stayed where the potentials put them, and those tagged 2 moved as one body. The undoped stacks' and crystalline oxides' values were calculated beforehand in our DFT code, with the same PAW files. A threshold shift is the vacuum step of a blank, which is the same stack with a layer of HfO₂, less this stack's. The learned potential is poor for open 4f shells, so it melted Y in place of Ho, and only the DFT relaxation tells the two apart. There Ho is trivalent, with its 4f electrons held in the core, so their levels are left out of the gap.", "check_against_measurements": "This method missed its check: for six elements, differences between mean shifts were 0.32 V off, where 0.25 was allowed and predicting no change gives 0.44. That supports a large change's direction, and not its size. The other quantities are unchecked. No measured shift was compared for Ho. No measured shift was compared for W.", "limits": "There is no silicon channel, gate metal or fixed charge, and the layer was put at the interface by hand. The potentials have no explicit long-range electrostatics. PET-MAD's energies favour large dipoles more than r²SCAN's do, so it probably exaggerates differences between layers. The slab's free faces can set its gap. The melt's height is fixed by an assumed volume for each oxide, which the added thickness mostly repeats.", "note": "This is one small glass. Its step scatters from glass to glass by 0.6 to 1.2 V, depending on the layer, so only the mean of many is a prediction. A state's shares are as our DFT code divides it among the atoms, and another division would give other shares.", "caution": "Some of these results are doubtful; see the notes after them.", "zero_of_the_shifts": "The blank only adds HfO₂ to HfO₂, which should shift nothing, yet its vacuum step lies 0.26 ± 0.05 V from that of the stack with no layer, for an unknown cause. So the zero of these shifts is unsure by about that much, and those from the blank were mostly more negative than the measured ones. This layer's mean shift is negative from the blank and positive from the stack with no layer, so the calculation doesn't show which way it moves a threshold.", "threshold_shift_of_all_cells_V": {"mean": -0.226, "standard_error": 0.082, "cells": 126, "mean_from_the_stack_with_no_layer": 0.037}, "r2SCAN": {"vacuum_step_hafnia_less_silica_eV": 0.04, "slab_gap_eV": 1.528, "highest_filled_state_shares": {"O": 0.95, "Si": 0.0, "Hf": 0.05, "W": 0.0, "Ho": 0.0}, "lowest_empty_state_shares": {"O": 0.4, "Si": 0.02, "Hf": 0.0, "W": 0.57, "Ho": 0.0}, "threshold_shift_V": -1.862, "largest_force_left_eV_per_angstrom": 0.076, "dopants": {"Ho": {"effective_coordination_number": 4.9, "oxygen_bond_angstrom": 2.216, "share_of_its_oxygens_on_Si": 0.43, "share_of_its_oxygens_on_Hf": 0.24}, "W": {"effective_coordination_number": 3.97, "oxygen_bond_angstrom": 1.781, "share_of_its_oxygens_on_Si": 0.25, "share_of_its_oxygens_on_Hf": 0.25}}, "Si_O_Si_bridges": 42, "oxygens_on_one_Si": 13, "O_O_bonds": 0}, "structure_from_the_learned_potentials": {"cell_angstrom": [10.5, 10.5, 30.0], "elements": "O O Si O O O O O O Si Si Si Si O O Si O Si O O O Si Si O O Si O O Si O O O O Si O Si Si O O Si O O O O O O O O Si O O O Si O O O O Si Si Si Si O Si Si O O O O O Si O O Hf O O Hf O Hf Hf O O O Hf Hf O O Hf O Hf O Hf O O O Hf O Hf O O O O O Hf O O O O O O O O O O O O O O O O Hf O O Hf Hf O O O Hf O O Hf Hf O O O Hf O O Hf Hf O Hf Hf Hf W Ho O O O Ho O O O O O O O Ho W Ho O O O O O W O W O O", "tags": "11001001010010001110111011101010100111100110100101100101011000010011101021212121212121112222221211111221222211121111211111121122221122221221212211111111111111111111111111", "positions_angstrom": [[1.137, 4.172, 15.759], [4.258, 8.523, 9.888], [0.344, 5.976, 6.201], [9.718, 9.804, 5.39], [3.227, 4.618, 9.584], [4.152, 6.838, 7.888], [7.251, 0.693, 5.274], [5.675, 5.202, 10.245], [0.529, 8.757, 7.508], [6.954, 10.495, 11.372], [0.458, 9.596, 8.881], [3.5, 6.407, 6.461], [7.037, 7.822, 12.46], [6.832, 5.11, 6.751], [0.654, 3.058, 7.933], [5.507, 4.121, 6.62], [6.882, 10.358, 9.763], [0.184, 7.326, 10.59], [7.959, 5.66, 9.119], [6.113, 8.684, 7.894], [1.245, 2.451, 10.405], [4.705, 3.995, 9.652], [7.244, 5.343, 10.525], [4.323, 5.068, 6.004], [1.865, 7.241, 10.403], [2.802, 8.591, 10.556], [5.604, 5.668, 14.795], [5.189, 3.599, 8.128], [0.279, 2.088, 9.16], [5.562, 2.706, 5.748], [7.503, 6.582, 11.539], [8.28, 10.356, 7.477], [7.716, 1.379, 11.738], [6.818, 10.139, 8.161], [4.544, 0.043, 5.358], [0.961, 2.235, 12.032], [1.977, 0.368, 13.824], [5.505, 0.067, 12.165], [10.015, 8.578, 9.787], [5.759, 1.071, 5.911], [3.595, 9.379, 7.508], [7.751, 9.202, 11.96], [4.788, 2.833, 10.774], [9.48, 6.137, 7.131], [3.492, 5.284, 16.86], [8.721, 3.647, 7.481], [3.735, 7.748, 5.499], [1.828, 9.645, 9.847], [0.486, 8.895, 5.874], [9.276, 2.158, 9.773], [0.552, 7.057, 14.845], [1.92, 6.02, 6.679], [4.563, 8.34, 8.312], [7.826, 3.964, 11.171], [1.916, 9.595, 5.43], [5.456, 8.074, 12.468], [0.292, 7.362, 5.305], [4.562, 9.404, 13.048], [8.656, 2.594, 11.229], [8.717, 0.44, 6.006], [3.476, 9.358, 5.88], [0.119, 4.393, 5.722], [10.071, 3.192, 6.717], [0.613, 7.595, 16.47], [9.642, 1.796, 6.004], [0.574, 0.648, 8.504], [3.055, 8.783, 12.176], [1.746, 9.301, 14.293], [2.142, 3.174, 12.568], [8.234, 5.179, 7.618], [0.158, 7.914, 12.195], [5.866, 0.78, 7.507], [6.625, 5.857, 23.199], [8.361, 6.055, 19.17], [4.876, 6.97, 22.908], [4.999, 4.299, 20.631], [6.624, 4.484, 24.671], [3.199, 1.133, 19.048], [1.378, 3.193, 24.299], [6.116, 2.232, 14.353], [3.127, 4.484, 24.67], [8.371, 0.75, 19.13], [8.377, 8.443, 24.295], [1.048, 0.283, 16.806], [1.379, 9.698, 22.713], [0.083, 1.902, 17.41], [8.455, 4.434, 20.508], [6.839, 3.264, 20.392], [3.125, 5.857, 23.197], [3.126, 9.734, 24.671], [10.126, 0.61, 23.195], [10.126, 4.486, 24.672], [3.127, 2.043, 24.726], [6.627, 7.293, 24.724], [1.271, 9.512, 20.591], [1.378, 4.448, 22.715], [10.317, 6.778, 19.293], [10.216, 5.693, 21.026], [1.709, 2.541, 19.736], [5.063, 0.343, 18.553], [4.872, 5.47, 19.044], [8.375, 4.448, 22.716], [8.377, 3.193, 24.299], [1.817, 7.769, 19.705], [10.126, 2.045, 24.723], [3.126, 7.292, 24.722], [4.876, 1.722, 22.909], [10.126, 7.296, 24.723], [1.077, 0.16, 18.933], [1.33, 5.338, 18.934], [7.024, 8.52, 19.847], [8.375, 9.698, 22.711], [0.045, 9.101, 16.496], [10.16, 0.386, 21.085], [4.629, 7.864, 18.385], [2.915, 0.191, 20.844], [8.376, 6.972, 22.908], [4.516, 2.512, 19.841], [6.702, 0.533, 21.086], [6.416, 1.547, 19.359], [9.88, 8.521, 20.146], [6.58, 5.725, 21.009], [10.193, 1.811, 19.445], [6.626, 0.607, 23.199], [3.513, 0.462, 13.346], [3.135, 5.207, 21.025], [10.126, 9.736, 24.665], [1.378, 8.443, 24.295], [4.876, 9.695, 22.714], [1.378, 1.724, 22.908], [6.436, 6.864, 19.09], [1.332, 4.244, 20.641], [4.877, 4.446, 22.714], [6.627, 2.043, 24.725], [6.627, 9.734, 24.67], [4.877, 8.441, 24.298], [10.044, 3.158, 20.999], [8.376, 1.724, 22.908], [3.126, 0.607, 23.199], [3.095, 6.574, 18.511], [1.376, 6.973, 22.907], [8.28, 9.803, 20.595], [10.125, 5.858, 23.199], [4.877, 3.192, 24.297], [1.445, 7.688, 13.426], [1.884, 4.884, 11.063], [3.762, 3.452, 14.673], [6.768, 7.151, 16.96], [8.705, 2.121, 15.512], [4.788, 9.388, 16.812], [1.046, 0.695, 12.519], [7.613, 7.5, 13.983], [2.931, 10.417, 17.251], [2.371, 6.276, 12.967], [3.029, 2.529, 17.352], [1.526, 1.232, 15.069], [9.121, 3.531, 18.763], [9.699, 3.809, 16.703], [2.846, 3.806, 16.134], [4.495, 2.371, 12.827], [9.938, 2.785, 12.232], [6.563, 2.503, 17.359], [10.127, 6.598, 17.248], [4.595, 9.084, 14.618], [10.369, 5.791, 10.604], [7.008, 1.716, 15.805], [8.177, 5.02, 15.544], [7.052, 6.365, 15.352], [6.71, 10.492, 16.07], [2.143, 7.506, 16.939]]}, "structure_after_r2SCAN": {"cell_angstrom": [10.5, 10.5, 30.0], "elements": "O O Si O O O O O O Si Si Si Si O O Si O Si O O O Si Si O O Si O O Si O O O O Si O Si Si O O Si O O O O O O O O Si O O O Si O O O O Si Si Si Si O Si Si O O O O O Si O O Hf O O Hf O Hf Hf O O O Hf Hf O O Hf O Hf O Hf O O O Hf O Hf O O O O O Hf O O O O O O O O O O O O O O O O Hf O O Hf Hf O O O Hf O O Hf Hf O O O Hf O O Hf Hf O Hf Hf Hf W Ho O O O Ho O O O O O O O Ho W Ho O O O O O W O W O O", "tags": "11001001010010001110111011101010100111100110100101100101011000010011101021212121212121112222221211111221222211121111211111121122221122221221212211111111111111111111111111", "positions_angstrom": [[1.069, 4.149, 15.719], [4.266, 8.527, 9.882], [0.344, 5.976, 6.201], [9.718, 9.804, 5.39], [3.216, 4.635, 9.555], [4.152, 6.838, 7.888], [7.251, 0.693, 5.274], [5.667, 5.221, 10.216], [0.529, 8.757, 7.508], [6.944, 10.511, 11.37], [0.458, 9.596, 8.881], [3.5, 6.407, 6.461], [7.034, 7.841, 12.465], [6.832, 5.11, 6.751], [0.654, 3.058, 7.933], [5.507, 4.121, 6.62], [6.878, 10.368, 9.757], [0.202, 7.311, 10.575], [7.959, 5.668, 9.111], [6.113, 8.684, 7.894], [1.243, 2.462, 10.392], [4.691, 4.01, 9.65], [7.231, 5.362, 10.517], [4.323, 5.068, 6.004], [1.88, 7.238, 10.368], [2.807, 8.589, 10.546], [5.565, 5.695, 14.754], [5.189, 3.599, 8.128], [0.277, 2.088, 9.158], [5.562, 2.706, 5.748], [7.481, 6.603, 11.525], [8.28, 10.356, 7.477], [7.712, 1.396, 11.719], [6.818, 10.139, 8.161], [4.544, 0.043, 5.358], [0.95, 2.254, 12.017], [1.947, 0.365, 13.784], [5.49, 0.085, 12.143], [10.024, 8.57, 9.783], [5.759, 1.071, 5.911], [3.595, 9.379, 7.508], [7.745, 9.223, 11.96], [4.766, 2.866, 10.783], [9.48, 6.137, 7.131], [3.407, 5.281, 16.827], [8.721, 3.647, 7.481], [3.735, 7.748, 5.499], [1.835, 9.646, 9.835], [0.486, 8.895, 5.874], [9.273, 2.167, 9.759], [0.58, 7.023, 14.811], [1.92, 6.02, 6.679], [4.563, 8.34, 8.312], [7.819, 3.982, 11.152], [1.916, 9.595, 5.43], [5.456, 8.099, 12.476], [0.292, 7.362, 5.305], [4.551, 9.426, 13.045], [8.646, 2.612, 11.211], [8.717, 0.44, 6.006], [3.476, 9.358, 5.88], [0.119, 4.393, 5.722], [10.071, 3.192, 6.717], [0.572, 7.613, 16.424], [9.642, 1.796, 6.004], [0.574, 0.648, 8.504], [3.057, 8.766, 12.159], [1.706, 9.299, 14.221], [2.135, 3.187, 12.541], [8.234, 5.179, 7.618], [0.163, 7.876, 12.182], [5.866, 0.78, 7.507], [6.537, 5.821, 23.159], [8.285, 6.04, 19.122], [4.788, 6.935, 22.868], [4.917, 4.29, 20.595], [6.536, 4.448, 24.632], [3.136, 1.125, 19.034], [1.29, 3.158, 24.26], [6.056, 2.158, 14.33], [3.039, 4.449, 24.63], [8.294, 0.732, 19.085], [8.288, 8.408, 24.255], [1.01, 0.292, 16.771], [1.291, 9.663, 22.673], [0.028, 1.903, 17.367], [8.374, 4.423, 20.463], [6.756, 3.261, 20.348], [3.037, 5.821, 23.157], [3.038, 9.698, 24.631], [10.038, 0.575, 23.155], [10.038, 4.451, 24.632], [3.038, 2.008, 24.686], [6.538, 7.258, 24.684], [1.187, 9.496, 20.556], [1.29, 4.412, 22.676], [10.231, 6.768, 19.252], [10.129, 5.678, 20.981], [1.632, 2.527, 19.712], [5.004, 0.341, 18.522], [4.788, 5.456, 19.003], [8.286, 4.413, 22.677], [8.288, 3.157, 24.259], [1.734, 7.758, 19.669], [10.038, 2.009, 24.684], [3.037, 7.257, 24.682], [4.788, 1.686, 22.869], [10.038, 7.26, 24.683], [1.011, 0.137, 18.878], [1.244, 5.33, 18.887], [6.954, 8.505, 19.806], [8.286, 9.662, 22.671], [0.014, 9.122, 16.373], [10.083, 0.37, 21.036], [4.557, 7.859, 18.351], [2.834, 0.165, 20.8], [8.288, 6.937, 22.868], [4.44, 2.505, 19.804], [6.625, 0.515, 21.038], [6.354, 1.54, 19.341], [9.804, 8.511, 20.098], [6.494, 5.711, 20.962], [10.12, 1.799, 19.402], [6.538, 0.572, 23.159], [3.479, 0.465, 13.284], [3.047, 5.2, 20.978], [10.037, 9.701, 24.625], [1.289, 8.408, 24.256], [4.788, 9.659, 22.674], [1.29, 1.689, 22.868], [6.362, 6.851, 19.065], [1.247, 4.235, 20.6], [4.789, 4.41, 22.674], [6.539, 2.007, 24.685], [6.539, 9.699, 24.63], [4.788, 8.405, 24.258], [9.954, 3.14, 20.95], [8.288, 1.688, 22.868], [3.038, 0.572, 23.16], [3.027, 6.569, 18.497], [1.288, 6.938, 22.867], [8.21, 9.788, 20.555], [10.037, 5.823, 23.16], [4.789, 3.156, 24.257], [1.472, 7.658, 13.401], [1.889, 4.874, 11.054], [3.728, 3.441, 14.647], [6.706, 7.134, 16.931], [8.651, 2.11, 15.503], [4.744, 9.404, 16.831], [1.018, 0.71, 12.479], [7.618, 7.504, 13.975], [2.89, 10.417, 17.206], [2.391, 6.25, 12.901], [2.93, 2.522, 17.318], [1.509, 1.235, 15.024], [9.044, 3.52, 18.715], [9.64, 3.78, 16.675], [2.781, 3.8, 16.097], [4.461, 2.373, 12.837], [9.932, 2.814, 12.203], [6.47, 2.499, 17.303], [10.056, 6.651, 17.197], [4.558, 9.125, 14.616], [10.401, 5.77, 10.556], [6.959, 1.674, 15.792], [8.124, 4.996, 15.536], [7.021, 6.359, 15.332], [6.694, 10.449, 16.09], [2.089, 7.514, 16.915]]}, "notes_on_the_results": {"known_limit": "Where our DFT code holds a lanthanide's 4f shell in the core, it uses pslibrary's PAW files with an added f projector. That projector was set by agreement with VASP, so a repeat in VASP isn't wholly independent. "}, "run_times": ["melt and quench of 2 cells with the learned potential PET-MAD, 64 runs (170 atoms): 2,266 to 6,085 s each on 4 vCPUs (AMD EPYC, Intel Xeon).", "r²SCAN relaxation in our DFT code, 127 runs (170 atoms): 151 to 2,371 s each on 16 vCPUs (AMD EPYC, Intel Xeon).", "HSE06 single point in our DFT code, 4 runs (170 atoms): 523 to 592 s each on 16 vCPUs (AMD EPYC)."]}